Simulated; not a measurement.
{"formula": "C14H6F8Si", "space_group": "C2/c", "property": "orbital make-up of the electronic states", "method": {"name": "r²SCAN+rVV10, with Löwdin's projections of the states", "program": "our DFT code", "known_error": "In our tests on 61 crystals, our DFT code and VASP agreed within 0.05 eV on a centre and 1 point on a share nine times in ten, but another choice of orbitals often changes a share by 10 to 60% of itself, and typically moves a centre by 0.1 eV, or by 0.3 for an early metal's d and 0.7 for a metal's p."}, "notes": ["Our DFT code projects the states on free atoms' orbitals, made orthogonal by Löwdin's method, and our own script averages over energy, so counts and shares are approximate.", "A shell's centre is the mean energy of the middle 80% of its filled states, over all its element's atoms, and its marks are the means around their 10% and 90% points. Its count includes its share of the bonds, so a formally empty shell has one too.", "Energies are from the valence-band top, and states are counted down to −12 eV. A shell may have gaps between its marks, so its centre is a mean and needn't be a level. Weight in a distant band can pull a mark far out, and the centre too.", "The shares of the highest filled and the lowest empty state are means over any states that are degenerate with them. Those within 0.3 eV can differ, since a flatter band nearby can outweigh that state.", "The rest of the states lies in shells that aren't named, such as most elements' outer s, or in no orbital, as between the atoms.", "The remaining notes are on the crystal's structure and ground state.", "In a crystal of molecules, the gap in r²SCAN+rVV10 was typically 35 to 45% narrower than by G₀W₀ in our tests."], "caution": "Some of these results are doubtful; see the notes after them.", "values": {"filled_shells": {"Si 3p": {"electrons_per_atom": 1.8, "centre_eV": -3.7, "lower_mark_eV": -10.9, "upper_mark_eV": -2.0}, "C 2p": {"electrons_per_atom": 2.6, "centre_eV": -5.06, "lower_mark_eV": -10.0, "upper_mark_eV": -0.9}, "H 1s": {"electrons_per_atom": 0.7, "centre_eV": -5.17, "lower_mark_eV": -11.8, "upper_mark_eV": -2.7}, "F 2p": {"electrons_per_atom": 5.2, "centre_eV": -6.25, "lower_mark_eV": -9.4, "upper_mark_eV": -3.4}}, "shares_within_0.3_eV_of_the_valence_band_top_percent": {"C 2p": 82, "F 2p": 17, "the rest": 1}, "shares_within_0.3_eV_of_the_conduction_band_bottom_percent": {"C 2p": 88, "F 2p": 6, "Si 3p": 1, "the rest": 4}, "shares_of_the_highest_filled_state_percent": {"C 2p": 83, "F 2p": 16, "the rest": 1}, "shares_of_the_lowest_empty_state_percent": {"C 2p": 88, "F 2p": 6, "Si 3p": 1, "the rest": 4}}, "structure": {"cell": {"a": 10.156, "b": 17.791, "c": 7.226, "beta": 102.03}, "sites": [["Si", "4e", 0, 0.1912, 0.25], ["C", "8f", 0.0662, 0.2504, 0.4603], ["C", "8f", 0.0672, 0.0427, 0.2248], ["C", "8f", 0.1184, 0.1158, 0.2041], ["C", "8f", 0.1471, 0.0181, 0.6966], ["C", "8f", 0.1818, 0.4361, 0.8784], ["C", "8f", 0.229, 0.4924, 0.3534], ["C", "8f", 0.2404, 0.1247, 0.1531], ["H", "8f", 0.0148, 0.2851, 0.0077], ["H", "8f", 0.1078, 0.217, 0.5851], ["H", "8f", 0.1444, 0.2881, 0.4314], ["F", "8f", 0.0666, 0.4272, 0.936], ["F", "8f", 0.1127, 0.09, 0.7137], ["F", "8f", 0.1569, 0.4328, 0.3825], ["F", "8f", 0.2131, 0.3062, 0.8712]], "relaxed_in": "r²SCAN+rVV10", "starting_structure": "a measured one from the Crystallography Open Database"}, "ground_state": {"method": "r²SCAN+rVV10", "program": "our DFT code", "energy_above_hull_meV_per_atom": 508, "magnetic_order": "none"}, "notes_on_the_results": {"notes": ["What a shell has below the lowest energy that is counted, as in the 2s bands of N, O and F, is left out, so its count can be short. That limit may run through a band here, so the marks and centres of Si 3p, C 2p and H 1s may depend on it.", "The remaining notes are on the crystal's structure and ground state.", "Its volume ends 6% smaller than in the measured structure from which it began. The calculation leaves out thermal and zero-point expansion."]}, "run_times": {"this_property": ["Our DFT code, r²SCAN+rVV10 single point with density of states (58 atoms, 36 k-points, 392-point k-mesh for the density of states): 2.8 min on 16 vCPUs (Intel Xeon)."]}}